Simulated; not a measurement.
{"formula": "Am2ON", "space_group": "R-3m", "property": "orbital make-up of the electronic states", "method": {"name": "r²SCAN, with Löwdin's projections of the states", "program": "our DFT code", "known_error": "In our tests on 61 crystals, our DFT code and VASP agreed within 0.05 eV on a centre and 1 point on a share nine times in ten, but another choice of orbitals often changes a share by 10 to 60% of itself, and typically moves a centre by 0.1 eV, or by 0.3 for an early metal's d and 0.7 for a metal's p."}, "notes": ["Our DFT code projects the states on free atoms' orbitals, made orthogonal by Löwdin's method, and our own script averages over energy, so counts and shares are approximate.", "A shell's centre is the mean energy of the middle 80% of its filled states, over all its element's atoms, and its marks are the means around their 10% and 90% points. Its count includes its share of the bonds, so a formally empty shell has one too.", "What a shell has below the lowest energy that is counted, as in the 2s bands of N, O and F, is left out, so its count can be short.", "Energies are from the Fermi level, and states are counted down to −12 eV. A shell may have gaps between its marks, so its centre is a mean and needn't be a level. Weight in a distant band can pull a mark far out, and the centre too.", "In reality the 5f states of Am are much changed by spin–orbit coupling and by correlation, which are left out, so their figures are only a rough guide.", "Densities of states are of both spins, and are converged to about 5%, except beside narrow peaks and in dips. Those at the Fermi level are averaged over about 0.1 eV, so beside a steep edge they take in its tail.", "The rest of the states lies in shells that aren't named, such as most elements' outer s, or in no orbital, as between the atoms. Most metals' empty p shells aren't projected on, so their neighbours' counts and shares take in part of that weight.", "The d shell of Am is wide enough to take in part of the neighbours' states, so its weight in the filled states and at the Fermi level can be too high.", "The remaining notes are on the crystal's structure and ground state.", "Nearly all the compounds of Am from which the hull is built are copies of like elements' compounds, so a missing competing phase is likelier than usual.", "A partly filled 5f shell has several states in r²SCAN, and a calculation can end in one that is up to 0.1 eV per atom above the lowest, with another gap and another ranking of the magnetic orders. In our tests, r²SCAN's volumes for metals with moments on americium ran from 4 to 15% too large. In our tests against measurement, r²SCAN bound trivalent americium too weakly, by about 0.8 eV for each Am atom, and tetravalent by 0.4. So it can make americium divalent where it really isn't.", "The ground state's moments on americium are the spins alone, without the orbital moments that spin–orbit coupling brings. In trivalent americium, the usual kind, the orbital moment cancels the spin, so americium may really have no moment.", "DFT can miss strong correlation in the 5f bands of americium, so the real states at the Fermi level may be quite different.", "r²SCAN can give a metal moments that are too large, or that the real one lacks, and can choose the wrong order."], "caution": "The crystal's structure or ground state is in some doubt; see the notes after the results.", "structure": {"cell": {"a": 3.557, "c": 17.472}, "sites": [["Am", "6c", 0, 0, 0.2484], ["O", "3a", 0, 0, 0], ["N", "3b", 0, 0, 0.5]], "relaxed_in": "r²SCAN", "starting_structure": "a guess, made by putting other elements into another crystal's structure, with its cell estimated from like compounds, by learned potentials and a fit to DFT's volumes"}, "values": {"filled_shells": {"Am 6d": {"electrons_per_atom": 1.3, "centre_eV": -3.41, "lower_mark_eV": -5.6, "upper_mark_eV": -0.9}, "Am 5f": {"electrons_per_atom": 6.5, "centre_eV": -0.76, "lower_mark_eV": -1.8, "upper_mark_eV": -0.3}, "O 2p": {"electrons_per_atom": 4.7, "centre_eV": -5.04, "lower_mark_eV": -5.6, "upper_mark_eV": -3.7}, "N 2p": {"electrons_per_atom": 3.9, "centre_eV": -3.02, "lower_mark_eV": -4.1, "upper_mark_eV": -2.5}}, "states_at_the_fermi_level_per_eV_per_atom": 0.62, "mean_states_per_eV_per_atom_in_ranges_from_the_fermi_level": {"−1.5 to 0 eV": 2.15, "−0.3 to 0 eV": 0.96, "0 to 0.3 eV": 0.6, "0 to 1.5 eV": 0.35}, "shares_at_the_fermi_level_percent": {"Am 5f": 76, "Am 6d": 12, "N 2p": 7, "O 2p": 3, "the rest": 2}, "states_at_the_fermi_level_per_eV_per_atom_of_its_element": {"Am 6d": 0.15, "Am 5f": 0.95, "O 2p": 0.079, "N 2p": 0.17}}, "ground_state": {"method": "r²SCAN", "program": "our DFT code", "energy_above_hull_meV_per_atom": 0, "magnetic_order": "ferromagnetic"}, "notes_on_the_results": {"notes": ["Within 1.5 eV of the Fermi level the density of states, per eV and atom and averaged over about 0.1 eV, is highest (3.88) at −0.50 eV. It stays above half of that from −1.18 to −0.28 eV. Within 1.5 eV of the Fermi level it is lowest (0.23) at +0.85 eV.", "The remaining notes are on the crystal's structure and ground state.", "Spin–orbit coupling takes the ground state's density of states at the Fermi level from 0.62 to 1.12 per eV per atom. So large a change may come from a sharp peak, and is then unreliable."]}, "run_times": {"this_property": ["Our DFT code, r²SCAN single point with density of states (4 atoms, 12×12×12 k-mesh, 22×22×22 k-mesh for the density of states, spin-polarised): 43 s on 16 vCPUs (Intel Xeon)."]}}